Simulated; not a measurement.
{"formula": "Sr2Pd4SnBi3", "space_group": "P-4m2", "property": "optical response and colour of a metal", "method": {"name": "r²SCAN+rVV10", "program": "dft", "known_error": "In our tests on 21 metals, its reflectance near 633 nm missed the measured one by 4 percentage points in the median, but by 19 to 28 in copper, TiN and AuAl₂, and in an earlier test by 38 in VN."}, "notes": ["The spectrum is that of independent particles, without local fields or spin–orbit coupling. The free electrons' damping isn't calculated, but taken as 0.1 eV. The transitions between bands are smeared by 0.1 eV, and their lifetimes, which would smooth peaks and dips, are left out.", "A reflectance is a flat surface's at normal incidence, and the colour is that of its mirror reflection in daylight. They and ε are means over polarisations. The film is free-standing and has that mean ε, and the sunlight is AM1.5G. The sphere is far smaller than the wavelength, and a value for a range is a mean over photon energy. The dip is the lowest clear local minimum from 390 to 750 nm, and its place is only rough.", "The lowest plasmon is taken as the first energy at which ε₁ rises through zero with an ε₂ under 2, or under 5 if that zero is sharp. The strongest peak of energy loss can lie far higher. Over 8 eV ε₁ often grazes zero, so the plasmon can be many eV wide, and another zero could have counted. Its energy hasn't been tested against measurement."], "values": {"unscreened_plasma_energy_of_free_electrons_eV": 4.33, "least_unscreened_plasma_energy_over_polarisations_eV": 2.98, "polarisation_of_plasmon_and_onset": "across c", "lowest_plasmon_eV": 11.11, "interband_onset_eV": null, "reflectance_percent": {"450 nm": 31, "550 nm": 47, "633 nm": 63, "650 nm": 64}, "permittivity_at_633_nm": {"ε1": -7.2, "ε2": 7.6}, "dip_in_reflectance": {"wavelength_nm": 480, "reflectance_percent": 27}, "interband_ε2": {"0.5 eV": 73, "0.75 eV": 46, "1 eV": 25, "1.25 eV": 18, "1.5 eV": 15, "2 eV": 6.8, "3 eV": 7.8, "5 eV": 6.8}, "plasmonic_quality_−ε1/ε2_at_633_nm": 0.95, "colour_CIELAB": {"L*": 74, "a*": 12, "b*": 22, "C*": 25}, "sunlight_absorbed_by_an_opaque_piece_percent": 39, "daylight_through_a_10_nm_film_percent": 56, "width_of_hyperbolic_range_eV": 0.0, "absorption_of_a_small_sphere_in_water_um2_per_um3": {"400 to 700 nm": 29, "700 to 1350 nm": 6.1}, "mean_interband_ε2_from_800_to_2500_nm": 32}, "structure": {"cell": {"a": 4.731, "c": 10.959}, "sites": [["Sr", "2g", 0, 0.5, 0.2403], ["Pd", "1a", 0, 0, 0], ["Pd", "1b", 0.5, 0.5, 0], ["Pd", "2g", 0, 0.5, 0.626], ["Sn", "1c", 0.5, 0.5, 0.5], ["Bi", "1d", 0, 0, 0.5], ["Bi", "2g", 0, 0.5, 0.8718]], "relaxed_in": "r²SCAN+rVV10", "starting_structure": "a calculated one from the Alexandria database"}, "ground_state": {"method": "r²SCAN+rVV10", "program": "dft", "energy_above_hull_meV_per_atom": 39, "magnetic_order": "none"}, "notes_on_the_results": {"notes": ["The free electrons' plasma energy is 4.33 eV (4.9 across c and 3.0 along c). The plasmon is given for light polarised across c, where the crystal conducts best. That polarisation's ε₁ first rises through zero at 2.39 eV, but with an ε₂ of 5.1 that is too damped to count as a plasmon. The lowest zero that is sharp, or has little loss, is the plasmon at 11.11 eV.", "Up to 8 eV, the mean ε₂ of the transitions between bands has local peaks of 8.3 at 3.3 eV and 6.0 at 6.9 eV. For light polarised across c, the ε₂ of the transitions between bands is already over 1 at 0.3 eV, the lowest energy that is looked at, so no onset is given. A clear window, in which it stays under 1 just above the plasmon, is looked for only where the plasmon lies under 5 eV.", "At 633 nm, depending on the polarisation, it reflects 62% across c and 66% along c, a contrast of 4 points.", "Between 0.5 and 5 eV, a small sphere of it in water absorbs with its most prominent peak at 2.29 eV, where its cross-section for each volume is 46 μm² per μm³ and ε is −3.6 + 4.5i for the polarisation that absorbs most. By 5 eV that cross-section has risen further, to 67. The sphere's plasmon needs ε₁ near −3.5 and a small ε₂.", "From 6.21 eV to 6.90 eV, ε₁ is negative for one polarisation and positive for another, and that is the widest of several such stretches. But to count as hyperbolic it has to be larger in size than ε₂ in both, and no such range is 0.05 eV wide. Within that stretch it comes nearest at 6.80 eV, where ε is −0.97 + 5.9i across c and 1.0 + 6.1i along c."]}, "run_times": {"this_property": ["r²SCAN+rVV10 single point with independent-particle optics (10 atoms, 256 k-points, 128-point k-mesh for the optics, 177 bands, k·p interpolation between the k-points): 2.4 min on 4 vCPUs (AMD EPYC)."]}}